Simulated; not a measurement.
{"formula": "Eu3Sb4S9", "space_group": "Pnma", "property": "relaxed structure and ground state", "method": {"name": "PBE+D3", "program": "dft", "in_general": "The crystal is relaxed with density functional theory in a plane-wave PAW code, using PBE+D3, with spin. That is PBE, a GGA functional, with the D3(BJ) correction for dispersion forces. DFT starts from a learned potential's guess (PET-MAD or PET-OMat) where that lies near the starting structure, and from the starting structure too where the guess goes far. A few collinear magnetic orders are tried wherever a moment survives, and the relaxation keeps the starting symmetry unless such an order lowers it. All this is at 0 K, for perfectly ordered crystals, without zero-point energy, spin–orbit coupling or a Hubbard U.", "caveats": ["The ground state's runs didn't search the filling of the open d or f shell, so a state of lower energy, perhaps with a gap, may have been missed."]}, "caution": "Some of these results are doubtful; see the notes after them.", "values": {"volume_Å3_per_atom": 23.26, "density_g_per_cm3": 5.49, "formation_energy_eV_per_atom": -1.075, "band_gap_eV": 0.0, "magnetic_order": "ferromagnetic", "net_spin_moment_μB_per_formula_unit": 20.61, "largest_atomic_spin_moment_μB": 6.7}, "structure": {"cell": {"a": 16.074, "b": 3.982, "c": 23.259}, "sites": [["Eu", "4c", 0.0555, 0.25, 0.2328], ["Eu", "4c", 0.1243, 0.25, 0.0553], ["Eu", "4c", 0.3259, 0.25, 0.1754], ["Sb", "4c", 0.092, 0.25, 0.895], ["Sb", "4c", 0.1614, 0.25, 0.5024], ["Sb", "4c", 0.2553, 0.25, 0.8241], ["Sb", "4c", 0.4689, 0.25, 0.8969], ["S", "4c", 0.04, 0.25, 0.6979], ["S", "4c", 0.1365, 0.25, 0.3476], ["S", "4c", 0.2464, 0.25, 0.5913], ["S", "4c", 0.2536, 0.25, 0.964], ["S", "4c", 0.2978, 0.25, 0.7227], ["S", "4c", 0.3671, 0.25, 0.3033], ["S", "4c", 0.437, 0.25, 0.0679], ["S", "4c", 0.4389, 0.25, 0.4662], ["S", "4c", 0.4456, 0.25, 0.6374]], "relaxed_in": "PBE+D3", "starting_structure": "a measured one from the Crystallography Open Database", "before_relaxation": {"space_group": "Pnma", "cell": {"a": 16.495, "b": 4.031, "c": 23.843}, "sites": [["Eu", "4c", 0.057, 0.25, 0.2335], ["Eu", "4c", 0.1222, 0.25, 0.0543], ["Eu", "4c", 0.3259, 0.25, 0.1731], ["Sb", "4c", 0.0879, 0.25, 0.8936], ["Sb", "4c", 0.1681, 0.25, 0.5052], ["Sb", "4c", 0.2542, 0.25, 0.8208], ["Sb", "4c", 0.4714, 0.25, 0.894], ["S", "4c", 0.0394, 0.25, 0.6956], ["S", "4c", 0.1372, 0.25, 0.3486], ["S", "4c", 0.2498, 0.25, 0.59], ["S", "4c", 0.2533, 0.25, 0.9647], ["S", "4c", 0.2971, 0.25, 0.7237], ["S", "4c", 0.3653, 0.25, 0.3006], ["S", "4c", 0.4369, 0.25, 0.0672], ["S", "4c", 0.4384, 0.25, 0.4635], ["S", "4c", 0.4481, 0.25, 0.6381]]}}, "measured": ["Measured at an unlisted temperature: a = 16.495 Å, b = 4.031 Å and c = 23.843 Å (Lemoine et al., Acta Crystallographica B 37, 1281, 1981; COD 2107038). The relaxed volume is 6.1% smaller. In the measured cell, the relaxed fractional coordinates put every atom within 0.13 Å of its measured place."], "notes_on_the_results": {"notes": ["Relaxed Eu₃Sb₄S₉: space group Pnma, 64 atoms in the primitive cell, 23.26 Å³ per atom, 5.49 g/cm³", "Neighbours: Eu1, Eu2 and Eu3 have 8 S at 2.97 to 3.14 Å. Sb1 has 6 S (3 at 2.47 to 2.64 and 3 at 2.99 to 3.05 Å) and 1 Sb at 3.10 Å. Sb2 has 5 S (1 at 2.48, 2 at 2.57 and 2 at 2.96 Å). Sb3 has 6 S (5 at 2.46 to 2.84 and 1 at 3.25 Å) and 1 Sb at 3.10 Å. Sb4 has 5 S (1 at 2.48, 2 at 2.63 and 2 at 2.85 Å) [SbS₅ square pyramid]. S1, S3, S5 and S9 have 1 Sb at 2.46 to 2.48 Å and 4 Eu at 2.98 to 3.09 Å. S2 has 4 Sb (2 at 2.70 and 2 at 2.85 Å) and 1 Eu at 2.97 Å. S4 has 4 Sb (2 at 2.57, 1 at 3.05 and 1 at 3.25 Å, the nearest two 101° apart) and 1 Eu at 2.97 Å. S6 has 4 Sb (2 at 2.84 and 2 at 2.99 Å) and 2 Eu at 3.05 and 3.14 Å. S7 has 4 Sb (2 at 2.63 and 2 at 2.96 Å, the nearest two 98° apart) and 1 Eu at 3.07 Å. S8 has 2 Sb at 2.64 Å (98° apart) and 3 Eu (1 at 3.02 and 2 at 3.05 Å). The shortest Eu–Sb distance is 3.76 Å and Eu–Eu 3.98 Å.", "DFT ends in this structure both from the starting structure and from a learned potential's guess.", "Formation energy: −1.075 eV per atom, from bcc Eu (space group Im-3m, antiferromagnetic in PBE+D3), rhombohedral Sb (space group R-3m) and orthorhombic S₈ (space group Fddd).", "Magnetism: undecided, since the lowest states are too close to rank with confidence. One has opposed spins and no net moment, and the results here are for another, which is ferromagnetic, with a net moment of 20.61 μB per formula unit (μ₀M = 0.645 T). The pairs that S bridges at over 140° are Eu–S–Eu at 5.84 Å (152 to 157°) and 6.04 Å (162°). The moments within atomic spheres, whose radii are about 0.4 of each atom's shortest bond and so grow with it, are Eu1 6.70, Eu2 6.70, Eu3 6.69, S1 −0.03, S3 −0.03, S9 −0.03 μB.", "This is the lowest state found from 55 collinear starts. On the structure relaxed from parallel spins, rougher runs with fewer k-points give the states these energies in meV per Eu, by the share of pairs that are opposed: parallel, 0; none of Eu1–Eu1 at 3.98 Å, none of Eu1–Eu3 at 4.26 Å, none of Eu1–Eu2 at 4.27 Å, all of Eu2–Eu2 at 5.15 Å, none of Eu1–Eu3 at 5.83 Å, none of Eu1–Eu2 at 5.84 Å and none of Eu2–Eu3 at 5.84 Å, +1.4; none of Eu1–Eu1 at 3.98 Å, half of Eu1–Eu3 at 4.26 Å, none of Eu1–Eu2 at 4.27 Å, half of Eu2–Eu2 at 5.15 Å, half of Eu1–Eu3 at 5.83 Å, none of Eu1–Eu2 at 5.84 Å and none of Eu2–Eu3 at 5.84 Å, +2.2; all of Eu1–Eu1 at 3.98 Å, none of Eu1–Eu3 at 4.26 Å, none of Eu1–Eu2 at 4.27 Å, half of Eu2–Eu2 at 5.15 Å, all of Eu1–Eu3 at 5.83 Å, all of Eu1–Eu2 at 5.84 Å and all of Eu2–Eu3 at 5.84 Å, +11.1. With the full k-points, and relaxed only where that promised a gain, the best other state lies 1.3 meV per Eu higher. The list leaves out further states, from +2.8 up.", "Band gap (PBE+D3): none, as the valence and conduction bands overlap, by at least 0.42 eV. The density of states at the Fermi level, averaged over about 0.1 eV, is 0.81 per eV per atom. Its spin polarisation is 89%, in favour of the majority spin. But PBE puts europium's filled 4f states too high, which often closes a gap, and makes what is said of the two spins unreliable. The electrons here nearly fill whole bands, so the real crystal may well be a semiconductor."], "on_the_method": {"caveats": ["The density of states at the Fermi level, averaged over about 0.1 eV, is 0.81 per eV per atom. Its spin polarisation is 89%, in favour of the majority spin. But PBE puts europium's filled 4f states too high, which often closes a gap, and makes what is said of the two spins unreliable."]}}, "run_times": {"this_calculation": ["The learned potential PET-OMat, first guess at the structure, which DFT may not use (64 atoms): 12 s on 4 vCPUs (AMD EPYC).", "PBE+D3 single point, 61 runs (spin-polarised): from 38 s (64 atoms, 8 k-points) to 5.5 min (64 atoms, 84 k-points) on 16 vCPUs, summing to 2.0 h.", "PBE+D3 relaxation, 2 runs (64 atoms, spin-polarised): 74 s (10 k-points, 6 steps) and 3.9 min (28 k-points, 8 steps) on 16 vCPUs.", "PBE+D3 single point with band energies (64 atoms, 84 k-points, bands at 54 k-points, spin-polarised): 3.9 min on 16 vCPUs (AMD EPYC).", "s-dftd3, D3 dispersion energies at several volumes (64 atoms): 1 s on 4 vCPUs (Intel Xeon).", "Together these used 34 vCPU-hours."]}}